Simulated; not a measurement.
{"formula": "Ca2AgSbO6", "space_group": "P2_1/m", "property": "Bader charges", "method": {"name": "r²SCAN, with Bader's analysis of the density", "program": "our DFT code", "known_error": "In our tests on over 100 crystals, our DFT code's and VASP's mean charges of an element differed by 0.01 e in the median, and by about 0.3 e at most, in perchlorates, where our DFT code's match a calculation with all the electrons."}, "notes": ["Sites are numbered by element in the order of the structure's list, and are given only where an element's atoms differ by 0.05 e or more.", "A Bader charge is not an oxidation state: in a salt it's usually smaller, and in an alloy it also counts how the atoms share the space.", "Our own script averages the atoms' charges, and gives any maximum of the density on a bond between two like atoms of a non-metal or metalloid to those atoms.", "The values leave out spin–orbit coupling.", "The remaining notes are on the crystal's structure and ground state.", "In our tests on oxides and fluorides of Cu or Ag that is beyond divalent, the gap in r²SCAN was typically 45 to 65% narrower than HSE06's, which may itself be too wide."], "values": {"mean_charges_e": {"Ag": 1.16, "Ca": 1.61, "Sb": 3.03, "O": -1.24}, "charges_of_unlike_sites_e": {"O1": -1.37, "O2": -1.03, "O3": -1.17, "O4": -1.34}, "mean_basin_volumes_Å3": {"Ag": 14.7, "Ca": 11.8, "Sb": 9.1, "O": 13.4}}, "structure": {"cell": {"a": 5.706, "b": 7.594, "c": 6.05, "beta": 102.91}, "sites": [["Ag", "2a", 0, 0, 0], ["Ca", "2e", 0.0303, 0.25, 0.5776], ["Ca", "2e", 0.5439, 0.25, 0.0445], ["Sb", "2d", 0.5, 0, 0.5], ["O", "2e", 0.5933, 0.25, 0.4437], ["O", "2e", 0.9034, 0.25, 0.9299], ["O", "4f", 0.157, 0.0415, 0.3294], ["O", "4f", 0.3776, 0.0536, 0.7668]], "relaxed_in": "r²SCAN", "starting_structure": "a calculated one from the Materials Project"}, "ground_state": {"method": "r²SCAN", "program": "our DFT code", "energy_above_hull_meV_per_atom": 51, "magnetic_order": "none"}, "run_times": {"this_property": ["Our DFT code, r²SCAN single point with Bader charges (20 atoms, 150 k-points): 16 s on 16 vCPUs (AMD EPYC)."]}}